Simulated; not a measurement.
{"property": "core-level binding energies and their shifts (XPS)", "surface": "Ge(100)-(2×1), with one OH and one H on each dimer, and every OH on the same side of the row", "species": "SiMe3Cl (chlorotrimethylsilane), after a reaction on the surface. It is split into C3H9Si (bonded to the surface's O) and Cl (with no bond to the surface). Within the adsorbate 1 Si–Cl bond opened.", "structure_from": "r²SCAN+rVV10 in our DFT code relaxed it, after a search with a learned potential. That search was for the whole adsorbate and met this product on the way, so other products may lie lower, and the barrier to it wasn't calculated. In that functional it lies at -0.94 eV from the clean slab and the free adsorbate.", "series": ["Core levels of the products of the adsorption of trimethylsilyl compounds, Me3SiX, on Ge(100)-(2×1), with one OH and one H on each dimer, and every OH on the same side of the row, changing the group X", "Core levels of the products of the adsorption of the methylchlorosilanes on Ge(100)-(2×1), with one OH and one H on each dimer, and every OH on the same side of the row, changing the number of Cl", "Core levels of the products of the adsorption of SiMe3Cl on the hydroxylated (100) faces of Si and Ge, changing the share of Ge", "Core levels of the products of the adsorption of SiMe3Cl on Ge(100), changing how the surface is ended"], "slab": "The slab was cut from the bulk crystal, with 7 atomic layers and an H-capped back. The lowest 2 layers and their H are held. The best arrangements from annealing with the learned potential PET-MAD-S were at most 0.01 eV lower in DFT. Here its cell has 56 Ge, 33 H, 4 O, Si, 3 C and Cl in all, on 1.28 nm², which makes 0.78 of the added species per nm².", "definition": "A binding energy is the energy that takes one electron out of that atom's core shell, with the other electrons relaxed and the nuclei held, as in the main line of an X-ray photoelectron spectrum (XPS). It counts from the clean face's vacuum level, with the substrate's own lines held where they are on the clean face, as spectra are aligned in practice. A measured spectrum counts from the sample's Fermi level, and so lies several eV lower, so it's the distances between the lines here, the substrate's included, that compare with one. A shift is this line less the other, so that a positive one is a higher binding energy. Its initial-state part is the change in the depth of the shell's Kohn–Sham level without a hole, and its final-state part is the rest, which is negative where the hole is better screened. Satellites, multiplets and vibrations are left out.", "method": "Plane-wave PAW DFT in VASP 6.6.1, in r²SCAN, HSE06 and PBEsol, all on that one structure, with a cutoff of 450 eV, real-space projectors, Gaussian smearing of 0.05 eV, a shifted 2×2 mesh, and the Coulomb kernel cut off across the vacuum. The PAW files are Ge_d, H, O, Si_GW, C and Cl_GW. Each energy is the difference of two self-consistent total energies, with and without the hole (ΔSCF). The hole is spherical and has no spin, and the rest of the core is frozen. The runs have no spin. The electron leaves the slab. Our own classical correction turns the thin slab, with a hole in every cell, into a thick solid with one hole. It treats the hole as a charge in a layered dielectric (after Komsa and Pasquarello, Phys. Rev. Lett. 110, 095505, 2013), whose permittivity is the slab's own answer to a field in r²SCAN. With a hole the bands' fillings are held, with few or no empty bands, so VASP's warnings of too few bands and of their order are expected. The energy is minimised until a step gains under 3 meV, or for at most 16 steps (twice, if those still gain over 30), in PBEsol from the ground state's orbitals, and then in each other functional from the last one's. That aims at the state which grows out of the ground state, though where the hole pulls an empty level down, electrons can drift into it. Ge's 3d shell is in the valence, so a hole in its 3p shell stands in for one in 3d. HSE06 took one point of that mesh, plus r²SCAN's change from there to the whole mesh. Charges are Bader's, from critic2, and count the hole's own. They're only a rough guide to a shift, since a hole makes its atom's basin swell, and the border between two atoms of one element moves easily. So a species' gain of Bader electrons overstates what the hole draws from the slab, most of all where its atom is bonded to the surface. A bond here is a distance within about 0.4 Å of the sum of two covalent radii. For H that is 0.3 Å, so a line's fragment may be named without an H that bridges to the surface.", "scale": "The calculation gives only differences, so each functional is made to match one measured line of each element, which no shift depends on: Si 2p3/2 at 107.1 eV in SiH4 gas (our estimate from the 107.3 eV that Ozaki et al., 2016 give for Si 2p, which we take for the doublet's centre); Cl 2p3/2 at 207.39 eV in HCl gas (as given by Beach, 1985); C 1s at 290.84 eV in CH4 gas (as given by Wang and Chong, 2025); O 1s at 539.9 eV in H2O gas (as given by Ozaki et al., 2016); Ge 3d5/2 at 36.85 eV in GeH4 gas (our estimate from the unresolved doublet's 36.9 eV in Perry and Jolly, 1973, on a later calibration).", "known_errors": "Our lab check was on bare and ended faces of Si, Ge, diamond and SiC, small organic molecules on Si and Ge, and bare III–V faces. r²SCAN missed 31 measured shifts between two lines of one element in one sample by 0.12 eV on average, or 25% of their mean size (HSE06 by 0.12 eV and PBEsol by 0.14 eV), and by 0.6 at most, and had the right sign in 24 of the 25 of 0.2 eV or more. It missed 6 distances between lines of unlike elements by 0.17 eV on average, or 0.06% (HSE06 by 0.16 eV and PBEsol by 0.24 eV), and by 0.3 at most. In a change of those from one species or surface to another it missed by 0.23 eV, or 25% of the changes' mean size. That met our own marks. It had no case like this one, with such a species on this sort of substrate, so these values' errors may be larger. On the molecules by which we chose the PAW files, r²SCAN's shifts differed on average from those of all-electron PySCF, whose whole core relaxes, by 0.18 eV for Si (7%; 6 molecules; 0.11 eV in the final-state part alone), 0.09 eV for Cl (3%; 7 molecules; 0.03 eV in the final-state part alone), 0.05 eV for C (1%; 10 molecules; 0.03 eV in the final-state part alone), 0.03 eV for O (2%; 8 molecules; 0.05 eV in the final-state part alone) and 0.04 eV for Ge (1%; 5 molecules; 0.10 eV in the final-state part alone). In tests on a few insulators and semiconductors, a line moved by 0.03 eV on average and 0.16 at most with the holes twice as far apart, at the same coverage (21 holes, in PBEsol); by 0.03 eV on average and 0.10 at most with a thicker slab (9 holes, in PBEsol); by 0.01 eV on average and 0.08 at most with a finer k-mesh (15 holes, in PBEsol); by 0.03 eV on average and 0.13 at most with a cutoff of 600 eV and exact projectors (9 holes, in r²SCAN). No shift of a surface species from a free molecule was checked against measurements, and such a one also has the error of the face's vacuum level. The lines are for this coverage, and include the field of the species in the other cells. In three PBEsol tests outside metals, a quarter of the coverage moved a line by 0.14 to 0.37 eV, or 14 to 27% of the species' change to the vacuum level. A line also depends on its structure: bonds 0.02 Å shorter moved one molecule's Hf 4f by 0.22 eV.", "substrate": {"about": "Its own lines are of a hole on one atom near the clean slab's middle, which is only 6 Å under its outermost atoms, moved by their initial-state shifts to the mean of that element's atoms there.", "binding_energy_eV": {"Ge 3d5/2": {"r²SCAN": 33.84, "HSE06": 33.95, "PBEsol": 33.87}}, "standard_deviation_of_those_atoms'_levels_in_r²SCAN_eV": {"Ge": 0.11}, "electronic_permittivity_in_the_slab's_middle_in_r²SCAN": 13.7, "change_of_the_vacuum_level_from_the_clean_face's_in_r²SCAN_eV": -0.18}, "lines": [{"line": "Si 2p3/2", "atom": "Si1", "which_is": "Si in C3H9Si, bonded to 3 C, and to O of the surface", "atoms_like_it_with_itself": 1, "bond_lengths_ang": {"C": [1.85, 1.85, 1.85], "surface O": [1.73]}, "height_over_the_clean_face's_outermost_heavy_atom_ang": 1.4, "binding_energy_eV": {"r²SCAN": 105.88, "HSE06": 105.91, "PBEsol": 105.79}, "shifts": [{"from": "free SiMe3Cl's Si bonded to 3 C and Cl", "eV": {"r²SCAN": -1.03, "HSE06": -1.04, "PBEsol": -1.1}, "initial-state_part_in_r²SCAN_eV": 0.25, "final-state_part_in_r²SCAN_eV": -1.28}], "in_r²SCAN": {"bader_charge_without_and_with_the_hole_e": [2.89, 2.13], "species'_gain_of_bader_electrons_with_the_hole": 0.22, "correction_for_the_hole's_images_already_included_eV": 2.91}}, {"line": "Cl 2p3/2", "atom": "Cl2", "which_is": "Cl (which has no bond to the surface)", "atoms_like_it_with_itself": 1, "hydrogen_bonds": ["accepted from O, 1.73 Å from the H", "accepted from O, 2.17 Å from the H"], "height_over_the_clean_face's_outermost_heavy_atom_ang": -0.1, "binding_energy_eV": {"r²SCAN": 202.29, "HSE06": 202.25, "PBEsol": 202.36}, "shifts": [{"from": "free SiMe3Cl's Cl bonded to Si", "eV": {"r²SCAN": -3.03, "HSE06": -3.06, "PBEsol": -2.96}, "initial-state_part_in_r²SCAN_eV": -0.97, "final-state_part_in_r²SCAN_eV": -2.06}], "in_r²SCAN": {"bader_charge_without_and_with_the_hole_e": [-0.72, 0.02], "species'_gain_of_bader_electrons_with_the_hole": 0.22, "correction_for_the_hole's_images_already_included_eV": 2.59}}, {"line": "C 1s", "atom": "C3", "which_is": "C in C3H9Si, bonded to 3 H and Si", "atoms_like_it_with_itself": 3, "bond_lengths_ang": {"H": [1.09, 1.09, 1.09], "Si": [1.85]}, "height_over_the_clean_face's_outermost_heavy_atom_ang": 2.8, "binding_energy_eV": {"r²SCAN": 289.13, "HSE06": 289.16, "PBEsol": 289.14}, "shifts": [{"from": "free SiMe3Cl's C bonded to 3 H and Si", "eV": {"r²SCAN": -1.02, "HSE06": -1.01, "PBEsol": -1.05}, "initial-state_part_in_r²SCAN_eV": 0.1, "final-state_part_in_r²SCAN_eV": -1.12}], "in_r²SCAN": {"bader_charge_without_and_with_the_hole_e": [-0.81, -1.43], "species'_gain_of_bader_electrons_with_the_hole": 0.1, "range_of_the_like_atoms'_initial-state_shifts_from_this_one_eV": [-0.09, 0.11], "correction_for_the_hole's_images_already_included_eV": 3.2}}, {"line": "O 1s", "atom": "O4", "which_is": "surface O bonded to H and Ge, and to Si of the species", "atoms_like_it_with_itself": 1, "bond_lengths_ang": {"H": [1.07], "Ge": [1.91], "species Si": [1.73]}, "hydrogen_bonds": ["donated to Cl, 1.73 Å from the H"], "height_over_the_clean_face's_outermost_heavy_atom_ang": 0.0, "binding_energy_eV": {"r²SCAN": 537.13, "HSE06": 537.11, "PBEsol": 537.08}, "in_r²SCAN": {"bader_charge_without_and_with_the_hole_e": [-1.45, -0.89], "correction_for_the_hole's_images_already_included_eV": 2.63}}], "agreement_of_the_functionals": {"shifts_whose_sign_they_agree_on": 3, "shifts_whose_sign_they_disagree_on": 0, "their_mean_span": "0.07 eV, or 4% of the shifts' mean size"}, "clean_face's_top_atoms'_binding_energies_in_r²SCAN_eV": ["O bonded to H and Ge, 0.0 Å deep: 536.06"], "structure": {"about": "In Å, with z along the outward normal. The atoms with lines are numbered, and the rest of the species and the slab's nearest atoms follow.", "cell_ang": [[11.313, 0.0, 0.0], [0.0, 11.313, 0.0], [0.0, 0.0, 25.0]], "atoms": ["Si1 0.00 0.00 0.00", "Cl2 0.69 3.40 -1.49", "C3 0.65 0.94 1.46", "O4 0.91 0.62 -1.33", "H 0.15 0.61 2.38", "H 1.72 0.78 1.59", "H 0.47 2.01 1.34", "C 0.42 -1.80 0.07", "H -0.24 -2.32 0.77", "H 0.28 -2.30 -0.90", "H 1.45 -1.95 0.39", "C -1.77 0.40 -0.34", "H -2.13 -0.06 -1.27", "H -2.42 0.04 0.46", "H -1.89 1.48 -0.42", "H 0.85 1.69 -1.38", "Ge 1.22 -0.03 -3.11", "H 2.83 3.41 -1.12", "H -2.42 3.59 -1.52", "O -2.38 -2.57 -1.38", "H 3.32 -2.10 -1.53", "H 0.45 -4.92 -1.51", "Ge -1.74 -2.90 -3.03", "O 3.77 3.21 -1.25", "H -5.13 0.66 -1.55", "Ge 0.10 -4.60 -2.97", "H -3.12 -3.18 -1.21", "Ge -0.77 -0.95 -4.20", "Ge 2.15 1.92 -4.25", "Ge -0.85 -6.46 -4.22", "Ge 2.99 -1.80 -3.00"]}, "run_times": ["the ground state of a slab in VASP, in PBEsol and then r²SCAN, with its answer to a field (98 atoms): 1,576 s on 16 vCPUs (AMD EPYC).", "the ground state of a slab in VASP, in PBEsol and then r²SCAN and then HSE06 (98 atoms): 3,068 s on 16 vCPUs (AMD EPYC).", "a core hole of a slab in VASP, in PBEsol and then r²SCAN, 4 runs (98 atoms): 634 to 913 s each on 16 vCPUs (AMD EPYC).", "a core hole of a slab in VASP, in PBEsol and then r²SCAN and then HSE06, 4 runs (98 atoms): 1,333 to 1,846 s each on 16 vCPUs (AMD EPYC, Intel Xeon)."]}